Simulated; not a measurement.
{"formula": "Sc2Co2Al", "space_group": "Cmmm", "property": "magnetic ground state among collinear orders", "method": {"name": "r²SCAN", "program": "dft", "known_error": "On metals of V to Ni other than oxides and halides in our tests, it told rightly whether a magnet has a net moment or is an antiferromagnet in 82 of 96, made strong magnets' net moments 14% too large on average, and gave moments to 13 of 22 that have no magnetic order. Its competing phases and elements may have used any of our builds. Put on one zero, their energies agreed within 0.13 meV per atom in nine of ten, but about one magnetic run in fifty ended in another state."}, "notes": ["The moments are spins alone, and a site's is that within a sphere whose radius is about 0.4 of its atom's shortest bond.", "Moments that are too large can reverse the polarisation's sign, as they do in iron.", "r²SCAN puts the magnetic metals Cr, Fe and Co too low in energy beside many of their compounds, so one that has been made can seem unstable, most of all where that element is among its competing phases.", "In our tests r²SCAN made most magnetic metals' net moments too large, a few by over half. A weak moment can be several times too large, and even a large one may not be real."], "caution": "Some of these results are doubtful; see the notes after them.", "values": {"magnetic_order": "ferromagnetic", "kind_of_order_is_decided_in_this_method": true, "net_moment_μB_per_formula_unit": 1.68, "magnetisation_T": 0.24, "site_moments_μB": {"Sc": -0.19, "Co": 1.3}, "spin_polarisation_at_fermi_level_percent": -9, "list_of_orders": [{"order": "parallel spins", "energy_meV_per_magnetic_atom": 0}, {"order": "spins opposed in none of the Co–Co pairs at 2.32 Å, none at 3.38 Å and all at 5.31 Å", "energy_meV_per_magnetic_atom": 7.8}, {"order": "spins opposed in 1/4 of the Co–Co pairs at 2.32 Å, none at 3.38 Å and all at 5.31 Å", "energy_meV_per_magnetic_atom": 61}, {"order": "spins opposed in none of the Co–Co pairs at 2.32 Å, all at 3.38 Å and none at 5.31 Å", "energy_meV_per_magnetic_atom": 81}, {"order": "spins opposed in all of the Co–Co pairs at 2.32 Å, none at 3.38 Å and none at 5.31 Å", "energy_meV_per_magnetic_atom": 122}]}, "structure": {"cell": {"a": 3.616, "b": 13.521, "c": 3.385}, "sites": [["Sc", "4i", 0, 0.1304, 0], ["Co", "4j", 0, 0.3037, 0.5], ["Al", "2c", 0.5, 0, 0.5]], "relaxed_in": "r²SCAN", "starting_structure": "a guess, made by putting other elements into a structure that a learned potential had relaxed, and scaling its cell"}, "ground_state": {"method": "r²SCAN", "program": "dft", "energy_above_hull_meV_per_atom": 112}, "notes_on_the_results": {"notes": ["By their coarse meshes of k-points, the list's energies can be several meV off.", "The polarisation is averaged over about 0.1 eV, and is negative since it favours the minority spin.", "Another structure of this formula, one from OQMD in space group Immm, lies 75 meV per atom below the crystal.", "This is the lowest state found from 14 collinear starts. The list's distances and energies, per Co, are from rougher runs with fewer k-points, on the structure relaxed from parallel spins. With the two compared states relaxed and with the full k-points, the best other state lies 6.0 meV per Co higher. The list leaves out further states, from +91 up."]}}